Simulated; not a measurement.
{"formula": "Ca2Cu3Ga4", "space_group": "Fmmm", "property": "plasma frequency and Fermi velocity", "method": {"name": "r²SCAN", "program": "The DFT code and BoltzTraP2 26.3.1", "known_error": "In our tests on 28 metals, its plasma frequencies missed the measured ones by 13% in the median and were mostly too high, most of all in the magnets Fe and FeSn, at 1.7 and 2.6 times the measured."}, "notes": ["BoltzTraP2 interpolated the bands from 1632 irreducible k-points. The sums over the Fermi surface are at 300 K, without spin–orbit coupling. The plasma frequency is Drude's, unscreened. All electrons are taken to have one mean free path λ, which isn't calculated. Correlations that make electrons heavier are left out."], "structure": {"cell": {"a": 5.28, "b": 9.583, "c": 12.698}, "sites": [["Ca", "8i", 0, 0, 0.363], ["Cu", "4a", 0, 0, 0], ["Cu", "8e", 0.25, 0.25, 0], ["Ga", "16m", 0, 0.1795, 0.157]], "relaxed_in": "r²SCAN", "starting_structure": "a calculated one from the Alexandria database"}, "values": {"plasma_frequency_eV": 5.22, "rms_fermi_velocity_1e5_m_per_s": 6.48, "resistivity_times_mean_free_path_1e-16_ohm_m2": 12.7, "lowest_plasma_frequency_eV": 5.07, "highest_plasma_frequency_eV": 5.35, "resistivity_times_mean_free_path_along_best_axis_1e-16_ohm_m2": 12.4, "resistivity_times_mean_free_path_along_worst_axis_1e-16_ohm_m2": 13.3}, "ground_state": {"method": "r²SCAN", "program": "dft", "energy_above_hull_meV_per_atom": 124, "magnetic_order": "none"}, "notes_on_the_results": {"notes": ["The plasma frequency is 5.35 eV along c, 5.22 along b and 5.07 along a, with a root mean square of 5.22. On their own k-mesh, these sums have 0.44 states per eV and atom at the Fermi level.", "The resistivity times λ is 12.4 × 10⁻¹⁶ Ω m² along b, 12.5 along c and 13.3 along a, with a harmonic mean of 12.7."]}, "run_times": {"this_property": ["r²SCAN single point with band energies (9 atoms, 256 k-points, bands at 90 k-points): 21 s on 4 vCPUs (AMD EPYC).", "r²SCAN single point with band energies, 7 runs (9 atoms, 256 k-points): from 9 s (bands at 240 k-points) to 16 s (bands at 816 k-points) on 16 vCPUs (AMD EPYC), summing to 91 s.", "BoltzTraP2, band interpolation and Boltzmann transport, 4 runs (9 atoms, 6 bands): from 7 s (90 irreducible k-points) to 18 s (1,632 irreducible k-points) on 4 vCPUs (AMD EPYC), summing to 44 s.", "Together these used 29 vCPU-minutes."]}}